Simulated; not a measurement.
{"formula": "Se3S2", "space_group": "Cc", "property": "infrared spectrum", "method": {"name": "r²SCAN+rVV10, from the harmonic vibrations at Γ and the Born charges, with the response to a field in r²SCAN", "program": "dft", "known_error": "In our tests of r²SCAN on 200 measured infrared and Raman lines of 41 crystals, half of the frequencies were within 1.6% and nine in ten within 7%, soft ones worst, but no intensity was compared with a measurement."}, "notes": ["By symmetry, the optical modes are 13A′ + 14A″, seen in both Raman and infrared spectra.", "Only a few kinds of bond are examined in naming a mode's motion, so it may also stretch others.", "The lines are at their harmonic, transverse frequencies. Stability away from Γ wasn't calculated. Intensities are areas, averaged over directions and for a mole of the formula as it's written. A relative one has the largest as 100. Brackets give the direction of the field that is absorbed. Only the main shares of the kinetic energy are given.", "The remaining notes are on the crystal's structure and ground state.", "The gap in r²SCAN+rVV10 is typically 20 to 30% too narrow, by our tests."], "caution": "The crystal's structure or ground state is in some doubt; see the notes after the results.", "structure": {"cell": {"a": 8.909, "b": 13.42, "c": 5.981, "beta": 114.75}, "sites": [["Se", "4a", 0, 0.0622, 0], ["Se", "4a", 0.1406, 0.3355, 0.477], ["Se", "4a", 0.368, 0.1548, 0.9423], ["S", "4a", 0.2218, 0.179, 0.5437], ["S", "4a", 0.3651, 0.4371, 0.1092]], "relaxed_in": "r²SCAN+rVV10", "starting_structure": "a calculated one from the Open Quantum Materials Database"}, "values": {"infrared_active_lines": 27, "strongest_line_cm-1": 355, "its_intensity_km_per_mol": 15.5, "total_intensity_km_per_mol": 61.6, "highest_polar_longitudinal_frequency_cm-1": 424, "lines": [{"frequency_cm-1": 29, "symmetry": "A″ (∥ b)", "relative_intensity": 0, "raman_active": true, "kinetic_energy": "Se 66%, S 34%"}, {"frequency_cm-1": 31, "symmetry": "A′ (⊥ b)", "relative_intensity": 4, "raman_active": true, "kinetic_energy": "Se 70%, S 30%"}, {"frequency_cm-1": 36, "symmetry": "A″ (∥ b)", "relative_intensity": 0, "raman_active": true, "kinetic_energy": "Se 91%"}, {"frequency_cm-1": 39, "symmetry": "A′ (⊥ b)", "relative_intensity": 12, "raman_active": true, "kinetic_energy": "Se 75%, S 25%"}, {"frequency_cm-1": 51, "symmetry": "A″ (∥ b)", "relative_intensity": 0, "raman_active": true, "kinetic_energy": "Se 74%, S 26%"}, {"frequency_cm-1": 53, "symmetry": "A′ (⊥ b)", "relative_intensity": 4, "raman_active": true, "kinetic_energy": "Se 79%, S 21%"}, {"frequency_cm-1": 64, "symmetry": "A″ (∥ b)", "relative_intensity": 5, "raman_active": true, "kinetic_energy": "Se 89%"}, {"frequency_cm-1": 74, "symmetry": "A′ (⊥ b)", "relative_intensity": 0, "raman_active": true, "kinetic_energy": "Se 99%"}, {"frequency_cm-1": 82, "symmetry": "A′ (⊥ b)", "relative_intensity": 16, "raman_active": true, "kinetic_energy": "Se 79%, S 21%"}, {"frequency_cm-1": 87, "symmetry": "A″ (∥ b)", "relative_intensity": 8, "raman_active": true, "kinetic_energy": "S 61%, Se 39%"}, {"frequency_cm-1": 106, "symmetry": "A″ (∥ b)", "relative_intensity": 1, "raman_active": true, "kinetic_energy": "Se 97%"}, {"frequency_cm-1": 120, "symmetry": "A′ (⊥ b)", "relative_intensity": 12, "raman_active": true, "kinetic_energy": "Se 72%, S 28%"}, {"frequency_cm-1": 139, "symmetry": "A″ (∥ b)", "relative_intensity": 2, "raman_active": true, "kinetic_energy": "S 52%, Se 48%"}, {"frequency_cm-1": 151, "symmetry": "A′ (⊥ b)", "relative_intensity": 5, "raman_active": true, "kinetic_energy": "S 70%, Se 30%"}, {"frequency_cm-1": 165, "symmetry": "A″ (∥ b)", "relative_intensity": 5, "raman_active": true, "kinetic_energy": "Se 62%, S 38%"}, {"frequency_cm-1": 177, "symmetry": "A″ (∥ b)", "relative_intensity": 0, "raman_active": true, "kinetic_energy": "Se 59%, S 41%"}, {"frequency_cm-1": 182, "symmetry": "A′ (⊥ b)", "relative_intensity": 10, "raman_active": true, "kinetic_energy": "S 70%, Se 30%"}, {"frequency_cm-1": 233, "symmetry": "A″ (∥ b)", "relative_intensity": 2, "raman_active": true, "kinetic_energy": "Se 89%"}, {"frequency_cm-1": 240, "symmetry": "A′ (⊥ b)", "relative_intensity": 70, "raman_active": true, "kinetic_energy": "Se 99%"}, {"frequency_cm-1": 323, "symmetry": "A″ (∥ b)", "relative_intensity": 0, "raman_active": true, "kinetic_energy": "S 71%, Se 29%", "motion": "stretches Se–S"}, {"frequency_cm-1": 324, "symmetry": "A′ (⊥ b)", "relative_intensity": 67, "raman_active": true, "kinetic_energy": "S 73%, Se 27%", "motion": "stretches Se–S"}, {"frequency_cm-1": 343, "symmetry": "A″ (∥ b)", "relative_intensity": 0, "raman_active": true, "kinetic_energy": "S 74%, Se 26%", "motion": "stretches Se–S"}, {"frequency_cm-1": 346, "symmetry": "A′ (⊥ b)", "relative_intensity": 3, "raman_active": true, "kinetic_energy": "S 68%, Se 32%", "motion": "stretches Se–S"}, {"frequency_cm-1": 355, "symmetry": "A′ (⊥ b)", "relative_intensity": 100, "raman_active": true, "kinetic_energy": "S 79%, Se 21%", "motion": "stretches Se–S"}, {"frequency_cm-1": 363, "symmetry": "A″ (∥ b)", "relative_intensity": 9, "raman_active": true, "kinetic_energy": "S 72%, Se 28%", "motion": "stretches Se–S"}, {"frequency_cm-1": 414, "symmetry": "A′ (⊥ b)", "relative_intensity": 29, "raman_active": true, "kinetic_energy": "S 71%, Se 29%", "motion": "stretches Se–S"}, {"frequency_cm-1": 424, "symmetry": "A″ (∥ b)", "relative_intensity": 31, "raman_active": true, "kinetic_energy": "S 76%, Se 24%", "motion": "stretches Se–S"}]}, "ground_state": {"method": "r²SCAN+rVV10", "program": "dft", "energy_above_hull_meV_per_atom": 121, "magnetic_order": "none"}, "notes_on_the_results": {"notes": ["The Born charges, as means over directions and each element's atoms, are 0.15 for Se and −0.23 for S. A line's dipole needn't follow from the mean Born charges, since their principal values run from −0.44 to 1.02 for Se and from −0.49 to 0.08 for S.", "The remaining notes are on the crystal's structure and ground state.", "The crystal's relaxation moved far from the starting structure."]}, "run_times": {"this_property": ["r²SCAN+rVV10 finite-difference Γ-point phonons with their ground state (10 atoms, 54 k-points): 84 s on 16 vCPUs (AMD EPYC).", "r²SCAN DFPT permittivity and Born charges with their ground state (10 atoms, 54 k-points, further k-points of its own for the field's response): 38 s on 16 vCPUs (AMD EPYC).", "Together these used 33 vCPU-minutes."]}}